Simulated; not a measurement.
{"formula": "Ca2Ti6O11N2", "space_group": "Cm", "property": "effective masses", "method": {"name": "r²SCAN without spin–orbit coupling or phonons, as the bare bands' conductivity masses, averaged over each edge's carriers at 300 K", "program": "The DFT code and BoltzTraP2 26.3.1", "known_error": "We have no test on bands as narrow as its holes', whose masses depend strongly on the functional, and whose real carriers often hop as small polarons, while in our tests the electrons' masses of 12 semiconductors were 8% off HSE06's."}, "notes": ["A carrier's mass is the harmonic mean over directions.", "The distance to the next band is the least at one k-point, among the states within 0.1 eV of the edge.", "Values are capped at 50 mₑ. A heavier mass is only rough, and the interpolation's noise can make it far too light.", "Coordinates of k are in the reciprocal axes of the conventional cell.", "The remaining notes are on the crystal's structure and ground state.", "The gap in r²SCAN is typically 20 to 30% too narrow, by our tests."], "caution": "The crystal's structure or ground state is in some doubt; see the notes after the results.", "values": {"electron_mass_mₑ": 1.9, "electron_masses_by_direction_mₑ": {"along b": 0.92, "along a": 2.1, "normal to the ab plane": "over 50"}, "electron_density_of_states_mass_mₑ": 2.8, "effective_density_of_conduction_states_at_300_K_per_cm3": 1.2e+20, "conduction_bottom_at": "Γ", "distance_to_the_next_conduction_band_eV": 0.35, "hole_mass_mₑ": 17, "hole_masses_by_direction_mₑ": {"along b": 10, "at 24° from [101]": 16, "along [10−1]": "over 50"}, "hole_density_of_states_mass_mₑ": 18, "effective_density_of_valence_states_at_300_K_per_cm3": 1.8e+21, "valence_top_at": "near k = (0, 0.33, 0)", "distance_to_the_next_valence_band_eV": 0.44}, "structure": {"cell": {"a": 14.824, "b": 3.735, "c": 9.497, "beta": 101.16}, "sites": [["Ca", "2a", 0, 0, 0], ["Ca", "2a", 0.0825, 0, 0.5377], ["Ti", "2a", 0.3088, 0, 0.0493], ["Ti", "2a", 0.3665, 0, 0.3762], ["Ti", "2a", 0.4213, 0, 0.6986], ["Ti", "2a", 0.6588, 0, 0.8742], ["Ti", "2a", 0.6914, 0, 0.2405], ["Ti", "2a", 0.7685, 0, 0.555], ["O", "2a", 0.1734, 0, 0.9176], ["O", "2a", 0.2284, 0, 0.2306], ["O", "2a", 0.2845, 0, 0.5771], ["O", "2a", 0.3792, 0, 0.922], ["O", "2a", 0.4074, 0, 0.2063], ["O", "2a", 0.5326, 0, 0.8315], ["O", "2a", 0.5893, 0, 0.1073], ["O", "2a", 0.6499, 0, 0.4153], ["O", "2a", 0.6758, 0, 0.6935], ["O", "2a", 0.7703, 0, 0.0481], ["O", "2a", 0.8881, 0, 0.706], ["N", "2a", 0.4688, 0, 0.5328], ["N", "2a", 0.8249, 0, 0.3929]], "relaxed_in": "r²SCAN", "starting_structure": "a calculated one from the Alexandria database"}, "ground_state": {"method": "r²SCAN", "program": "dft", "energy_above_hull_meV_per_atom": 88, "magnetic_order": "none"}, "notes_on_the_results": {"notes": ["Electrons, whose edge lies at Γ: 0.92 mₑ along b, 2.08 along a and 67 normal to the ab plane, with a harmonic mean of 1.90. Their density-of-states mass, with all bands and valleys, is 2.79 mₑ. At the edge's own wavevector, the next band lies 0.46 eV higher. Among the states within 0.1 eV of the edge, that vertical distance falls to about 0.35 eV.", "Holes, whose edge lies at a point near k = (0, 0.33, 0): 10.1 mₑ along b, 16.3 at 24° from [101] and 80 along [10−1], with a harmonic mean of 17.3. Their density-of-states mass, with all bands and valleys, is 17.5 mₑ. At the edge's own wavevector, the next band lies 0.52 eV lower. Among the states within 0.1 eV of the edge, that vertical distance falls to about 0.44 eV.", "The remaining notes are on the crystal's structure and ground state.", "Another structure of this formula, one from the Materials Project in space group Cm too but with its atoms arranged differently, lies 19 meV per atom below the crystal."]}, "run_times": {"this_property": ["r²SCAN single point with band energies, 5 runs (21 atoms, 36 k-points): from 21 s (bands at 69 k-points) to 88 s (bands at 320 k-points) on 16 vCPUs (Intel Xeon), summing to 3.7 min.", "r²SCAN single point with band energies (21 atoms, 36 k-points, bands at 1 k-point): 13 s on 4 vCPUs (Intel Xeon).", "BoltzTraP2, band interpolation and Boltzmann transport (21 atoms, 4 bands, 554 irreducible k-points): 6 s on 4 vCPUs (AMD EPYC).", "Together these used 60 vCPU-minutes."]}}